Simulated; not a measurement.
{"material": "amorphous Si₀.₆Mg₀.₄O₁.₁₆N₀.₂₉ on monolayer MoS₂", "family": "amorphous insulators on monolayer channels", "design": {"channel": "MoS2", "host": "Si", "guest": "Mg", "share": 0.4, "nitrogen": 0.2}, "what": "one cell of amorphous Si₀.₆Mg₀.₄O₁.₁₆N₀.₂₉", "formula": "Mg20N14O59Si30", "method": "Quenched from the melt with the learned potential PET-MAD, which also gave the vibrations, and relaxed with its cell in r²SCAN (our DFT code). The gap with vibrations is from one snapshot, so its difference from the gap at rest is noisy. A gap is at Γ. It passes over one filled level for every 20 anions, and up to as many empty ones that are spread over fewer than ten atoms. The optical permittivity is from r²SCAN in VASP.", "check_against_measurements": {"summary": "This method failed its check, against 20 barriers for holes by photoemission on MoS₂ and WS₂ of one or more layers. A change of insulator was 1.31 eV off (root mean square), where 0.5 was allowed and predicting no change gives 1.28. The values were 1.0 eV off, and the worst, one each of TiO₂ and ZnO, 2.5 eV. Three changes of channel on silica were 0.95 eV off, against 0.57. Six conduction edges by internal photoemission were from 0.4 eV too low to 1.4 eV too high. These figures are from before hydrogen was tethered to the anions in the melt. The channel's gap, which the barrier for electrons subtracts, is unchecked, as are the density, the permittivity and the bonds.", "properties": {}}, "caveats": ["By our own rule, a cell is partly crystallised if its cations' strongest Bragg peak is over half a perfect crystal's. Glassy ones have 0.15 to 0.4 of it, and some lie between.", "The hybrid's gaps of these glasses can miss those of real films by about 2 eV either way. Silica's is 9.9 eV against a measured 8.9 (Afanas'ev and Stesmans, 2000)."], "quench_ps": 14.1, "partly_crystallised": false, "density_g_cm3": 2.651, "optical_permittivity_zz": 2.642, "gap_ev": {"r2scan": 3.948, "hse06": 4.9, "dielectric_dependent_pbe0": 6.801, "dielectric_dependent_pbe0_with_vibrations": 6.623}, "cations": {"Mg": {"anions_around": 4.5, "median_bond_angstrom": 2.042}, "Si": {"anions_around": 4.0, "median_bond_angstrom": 1.658}}, "largest_force_left_ev_angstrom": 0.035, "structure_from_learned_potential": {"lattice_angstrom": [[11.606, 0.0, 0.0], [0.0, 11.606, 0.0], [0.0, 0.0, 11.606]], "sites_fractional": [["Si", 0.7195, 0.127, 0.1547], ["O", 0.238, 0.1249, 0.5539], ["N", 0.7919, 0.812, 0.1434], ["O", 0.0977, 0.57, 0.0892], ["O", 0.976, 0.375, 0.0217], ["O", 0.4437, 0.0917, 0.9427], ["O", 0.4723, 0.6776, 0.928], ["Si", 0.903, 0.5464, 0.6999], ["N", 0.2105, 0.5842, 0.2585], ["O", 0.3202, 0.2816, 0.3976], ["O", 0.6447, 0.0491, 0.8149], ["N", 0.5412, 0.7501, 0.2643], ["N", 0.3857, 0.1774, 0.1642], ["N", 0.7152, 0.674, 0.977], ["Si", 0.0829, 0.698, 0.5849], ["O", 0.1012, 0.255, 0.4182], ["Si", 0.616, 0.3755, 0.588], ["Mg", 0.6147, 0.7826, 0.105], ["Si", 0.8628, 0.9272, 0.1987], ["Si", 0.0514, 0.3477, 0.1326], ["O", 0.264, 0.7414, 0.8943], ["Si", 0.2232, 0.1852, 0.4235], ["Si", 0.1121, 0.9151, 0.1035], ["Mg", 0.9066, 0.7858, 0.4036], ["Si", 0.5787, 0.0255, 0.9367], ["Si", 0.3077, 0.0503, 0.2098], ["Mg", 0.4563, 0.9922, 0.4137], ["O", 0.8178, 0.6219, 0.6238], ["O", 0.8495, 0.9106, 0.8694], ["Mg", 0.8159, 0.0692, 0.8093], ["Mg", 0.7029, 0.8216, 0.8731], ["Mg", 0.2505, 0.6194, 0.7705], ["O", 0.8224, 0.0416, 0.1225], ["O", 0.2189, 0.2301, 0.8829], ["Si", 0.8018, 0.1966, 0.5123], ["Si", 0.7155, 0.0015, 0.3803], ["Mg", 0.993, 0.542, 0.9669], ["O", 0.7289, 0.7164, 0.4326], ["O", 0.3677, 0.4366, 0.2005], ["O", 0.2088, 0.7415, 0.6505], ["Si", 0.9685, 0.8386, 0.8978], ["O", 0.8659, 0.4072, 0.6871], ["Mg", 0.8233, 0.3092, 0.0044], ["N", 0.4804, 0.3678, 0.535], ["Si", 0.993, 0.2653, 0.3288], ["O", 0.5254, 0.3163, 0.3026], ["Mg", 0.7715, 0.5556, 0.4735], ["N", 0.8348, 0.9368, 0.3418], ["O", 0.5263, 0.7222, 0.5073], ["N", 0.4032, 0.9521, 0.2551], ["Si", 0.4345, 0.3195, 0.1902], ["Mg", 0.2655, 0.0863, 0.9506], ["O", 0.0348, 0.2733, 0.7116], ["Mg", 0.1653, 0.1753, 0.7192], ["Mg", 0.5649, 0.3805, 0.8823], ["O", 0.3334, 0.5838, 0.4806], ["O", 0.7065, 0.3098, 0.5004], ["O", 0.4916, 0.1458, 0.4585], ["O", 0.5056, 0.3139, 0.0614], ["Si", 0.3302, 0.0401, 0.6338], ["O", 0.7972, 0.489, 0.3252], ["O", 0.0652, 0.9178, 0.9671], ["Mg", 0.7295, 0.3262, 0.3127], ["Si", 0.5215, 0.6535, 0.8001], ["O", 0.0018, 0.938, 0.1851], ["O", 0.7139, 0.423, 0.9546], ["O", 0.0311, 0.7968, 0.786], ["O", 0.9447, 0.7246, 0.9837], ["Si", 0.9034, 0.5389, 0.2478], ["Mg", 0.185, 0.8513, 0.7845], ["O", 0.4347, 0.119, 0.6819], ["O", 0.1921, 0.4684, 0.834], ["O", 0.6101, 0.9119, 0.4202], ["O", 0.2316, 0.0881, 0.3263], ["O", 0.7583, 0.2612, 0.1563], ["Si", 0.4853, 0.1716, 0.0567], ["O", 0.3123, 0.5644, 0.0343], ["O", 0.8591, 0.2286, 0.8602], ["Mg", 0.4221, 0.2893, 0.681], ["O", 0.7162, 0.0826, 0.4974], ["Si", 0.2499, 0.5003, 0.1441], ["N", 0.9738, 0.6605, 0.2802], ["O", 0.4207, 0.6192, 0.7091], ["Si", 0.4583, 0.2749, 0.4269], ["O", 0.4065, 0.3617, 0.8408], ["O", 0.136, 0.6622, 0.4576], ["O", 0.1442, 0.7838, 0.1471], ["Si", 0.3482, 0.6936, 0.9954], ["O", 0.2563, 0.321, 0.688], ["Si", 0.0968, 0.6612, 0.1979], ["O", 0.639, 0.5131, 0.573], ["N", 0.2206, 0.0111, 0.0996], ["Mg", 0.6727, 0.7032, 0.6063], ["N", 0.6185, 0.1132, 0.049], ["O", 0.241, 0.0137, 0.7444], ["Si", 0.8292, 0.7, 0.066], ["O", 0.6053, 0.3046, 0.7106], ["O", 0.6118, 0.5418, 0.8157], ["N", 0.8313, 0.1715, 0.6513], ["O", 0.5858, 0.8935, 0.9712], ["N", 0.8717, 0.2338, 0.3911], ["O", 0.1856, 0.3743, 0.1186], ["O", 0.3192, 0.761, 0.3527], ["O", 0.3723, 0.9327, 0.5578], ["Si", 0.2683, 0.3508, 0.8309], ["Mg", 0.3563, 0.7604, 0.5476], ["Si", 0.6015, 0.7673, 0.3932], ["Mg", 0.609, 0.1252, 0.6612], ["O", 0.8627, 0.5569, 0.841], ["Mg", 0.4712, 0.5482, 0.5485], ["O", 0.6068, 0.7536, 0.751], ["N", 0.0418, 0.5722, 0.6619], ["Si", 0.4062, 0.8078, 0.2444], ["O", 0.0322, 0.2233, 0.1993], ["O", 0.9886, 0.4126, 0.2529], ["Si", 0.8968, 0.2745, 0.7313], ["Si", 0.2517, 0.6367, 0.3853], ["Mg", 0.1155, 0.4174, 0.6747], ["O", 0.3778, 0.7692, 0.1091], ["O", 0.8587, 0.5633, 0.1127], ["Si", 0.7283, 0.5509, 0.9026], ["O", 0.6663, 0.0919, 0.2806], ["O", 0.9852, 0.7866, 0.5489]]}, "structure_after_r2scan": {"lattice_angstrom": [[12.12, -0.142, 0.276], [-0.142, 11.617, 0.615], [0.276, 0.615, 11.023]], "sites_fractional": [["Si", 0.7192, 0.125, 0.1509], ["O", 0.2291, 0.1239, 0.5677], ["N", 0.7951, 0.8045, 0.1438], ["O", 0.0837, 0.5869, 0.0735], ["O", 0.9781, 0.3961, 0.9989], ["O", 0.4483, 0.082, 0.9475], ["O", 0.4776, 0.7053, 0.9457], ["Si", 0.8939, 0.5521, 0.6981], ["N", 0.2043, 0.5736, 0.2565], ["O", 0.3316, 0.2622, 0.3976], ["O", 0.6421, 0.0556, 0.8046], ["N", 0.5267, 0.7607, 0.2684], ["N", 0.3774, 0.1681, 0.1644], ["N", 0.7111, 0.6796, 0.9794], ["Si", 0.1019, 0.6809, 0.5988], ["O", 0.1067, 0.2568, 0.4079], ["Si", 0.6247, 0.3637, 0.5828], ["Mg", 0.6229, 0.7755, 0.1118], ["Si", 0.8511, 0.92, 0.201], ["Si", 0.0513, 0.3603, 0.1111], ["O", 0.2746, 0.7733, 0.8995], ["Si", 0.2196, 0.1833, 0.4249], ["Si", 0.098, 0.9168, 0.1123], ["Mg", 0.9541, 0.801, 0.3804], ["Si", 0.5799, 0.0275, 0.9387], ["Si", 0.2904, 0.043, 0.219], ["Mg", 0.4564, 0.9894, 0.4209], ["O", 0.8245, 0.6342, 0.6059], ["O", 0.8444, 0.9282, 0.8631], ["Mg", 0.8076, 0.0894, 0.812], ["Mg", 0.7029, 0.8385, 0.861], ["Mg", 0.2668, 0.6218, 0.8174], ["O", 0.8155, 0.0386, 0.1165], ["O", 0.2215, 0.2288, 0.8896], ["Si", 0.8116, 0.1833, 0.5183], ["Si", 0.716, 0.991, 0.3985], ["Mg", 0.9966, 0.5686, 0.9313], ["O", 0.7025, 0.7055, 0.4229], ["O", 0.3639, 0.4263, 0.1832], ["O", 0.2119, 0.7271, 0.6688], ["Si", 0.9629, 0.8671, 0.8859], ["O", 0.8667, 0.417, 0.6709], ["Mg", 0.8252, 0.3348, 0.9918], ["N", 0.5003, 0.3552, 0.5203], ["Si", 0.9991, 0.2603, 0.3213], ["O", 0.5198, 0.306, 0.2835], ["Mg", 0.7837, 0.5674, 0.4576], ["N", 0.8229, 0.9209, 0.3527], ["O", 0.5107, 0.7048, 0.5156], ["N", 0.381, 0.9458, 0.2754], ["Si", 0.4267, 0.309, 0.1789], ["Mg", 0.2712, 0.0749, 0.9423], ["O", 0.0429, 0.3002, 0.7096], ["Mg", 0.1596, 0.1907, 0.7255], ["Mg", 0.5589, 0.3838, 0.8772], ["O", 0.3546, 0.5157, 0.4302], ["O", 0.7097, 0.2859, 0.5043], ["O", 0.5055, 0.1351, 0.4666], ["O", 0.5004, 0.3049, 0.0456], ["Si", 0.3238, 0.046, 0.6502], ["O", 0.8029, 0.4722, 0.3282], ["O", 0.044, 0.9311, 0.9767], ["Mg", 0.7473, 0.313, 0.3087], ["Si", 0.5197, 0.6797, 0.8093], ["O", 0.9889, 0.9218, 0.2078], ["O", 0.694, 0.4273, 0.9644], ["O", 0.0331, 0.855, 0.7652], ["O", 0.9339, 0.7347, 0.9573], ["Si", 0.9078, 0.53, 0.2454], ["Mg", 0.1859, 0.8559, 0.778], ["O", 0.4232, 0.1262, 0.6885], ["O", 0.2013, 0.4692, 0.8314], ["O", 0.6019, 0.9063, 0.4361], ["O", 0.2168, 0.0844, 0.3361], ["O", 0.7617, 0.2575, 0.1464], ["Si", 0.4832, 0.1611, 0.0588], ["O", 0.3059, 0.5821, 0.0213], ["O", 0.8576, 0.2428, 0.861], ["Mg", 0.4228, 0.2961, 0.6821], ["O", 0.7259, 0.0644, 0.5202], ["Si", 0.2544, 0.4983, 0.1414], ["N", 0.9775, 0.6406, 0.2927], ["O", 0.4141, 0.654, 0.7339], ["Si", 0.4652, 0.2634, 0.4224], ["O", 0.4036, 0.3702, 0.8359], ["O", 0.1665, 0.5839, 0.5125], ["O", 0.1339, 0.785, 0.1555], ["Si", 0.351, 0.7177, 0.0037], ["O", 0.2621, 0.3319, 0.6794], ["Si", 0.094, 0.6519, 0.1951], ["O", 0.6493, 0.5026, 0.5593], ["N", 0.2075, 0.0087, 0.1085], ["Mg", 0.6661, 0.6751, 0.6095], ["N", 0.614, 0.1104, 0.0535], ["O", 0.2419, 0.0185, 0.7738], ["Si", 0.8272, 0.7021, 0.0574], ["O", 0.601, 0.3046, 0.7217], ["O", 0.6008, 0.563, 0.8189], ["N", 0.864, 0.1755, 0.6515], ["O", 0.5934, 0.8945, 0.9783], ["N", 0.8788, 0.2193, 0.3841], ["O", 0.1814, 0.3895, 0.1024], ["O", 0.3108, 0.7343, 0.3779], ["O", 0.3651, 0.9361, 0.5831], ["Si", 0.2714, 0.3533, 0.8274], ["Mg", 0.3633, 0.7572, 0.5816], ["Si", 0.5888, 0.7677, 0.3981], ["Mg", 0.5834, 0.1116, 0.6374], ["O", 0.838, 0.5582, 0.8383], ["Mg", 0.494, 0.5343, 0.4852], ["O", 0.6104, 0.7729, 0.7399], ["N", 0.029, 0.5843, 0.7057], ["Si", 0.3933, 0.805, 0.2614], ["O", 0.0352, 0.2286, 0.1836], ["O", 0.9896, 0.4084, 0.2426], ["Si", 0.9097, 0.2865, 0.7232], ["Si", 0.2589, 0.5975, 0.3926], ["Mg", 0.1321, 0.4458, 0.6644], ["O", 0.3574, 0.7731, 0.1276], ["O", 0.8602, 0.5667, 0.1095], ["Si", 0.7127, 0.5592, 0.9087], ["O", 0.6725, 0.0883, 0.2918], ["O", 0.0474, 0.7758, 0.511]]}, "run_times": ["r²SCAN and HSE06 on the channel in our DFT code, 2 runs (3 to 12 atoms): 8 to 30 s each on 16 vCPUs (AMD EPYC, Intel Xeon).", "melt, quench and vibrations of the glass with PET-MAD, 6 runs (123 atoms): 1,501 to 3,233 s each on 4 vCPUs (AMD EPYC, Intel Xeon).", "r²SCAN relaxation of the glass in our DFT code, 6 runs (123 atoms): 155 to 397 s each on 16 vCPUs (AMD EPYC).", "levels of the glass in our DFT code, once with HSE06 and twice with dielectric-dependent PBE0, 6 runs (123 atoms): 202 to 464 s each on 16 vCPUs (AMD EPYC, Intel Xeon).", "melt and quench of the film with PET-MAD, 16 runs (147 atoms): 1,793 to 3,289 s each on 4 vCPUs (AMD EPYC).", "relaxation of the sheet on the film with PET-MAD and D3, 16 runs (183 atoms): 281 to 865 s each on 4 vCPUs (AMD EPYC, Intel Xeon).", "r²SCAN+rVV10 relaxation of the stack in our DFT code, 16 runs (183 atoms): 48 to 114 s each on 16 vCPUs (AMD EPYC)."]}